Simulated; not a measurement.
{"step": "Al(CH3)3* + MoOCl3* → Al(CH3)3Cl* + MoOCl2*", "face": "Mo(110)", "about": "Part of a network of reactions for the thermal atomic layer deposition of Mo on itself. The slab was cut from the crystal at rev-vdW-DF2's lattice (a = 3.149 Å), and is 6.7 Å thick, with its lowest 50% of atoms held. In rev-vdW-DF2's tests of this slab with Cl, CO and an adatom, a finer k-mesh than the energies' moved an energy of adsorption by up to 0.03 eV (1.5%), a wider cell (where the site was the same) by 0.02 eV (0.8%), and more held layers by 0.02 eV (0.9%), where the percentages are of those energies' mean size. ", "method": "Plane-wave PAW DFT in our DFT code. rev-vdW-DF2 made the structures and vibrations, from starts that learned potentials proposed, and r²SCAN+rVV10, optB88-vdW and RPBE are single points on those structures. optB88-vdW is close kin to rev-vdW-DF2, so their agreement shows little, and RPBE has no dispersion, so it binds large fragments too weakly. A star marks what is adsorbed. Each fragment is alone in its cell on a clean face, where a film that grows is crowded and rough. Energies are electronic, with no zero-point energy unless they say so. The slab is Mo64, with its lowest 32 atoms held, in a cell of 1.12 nm² by 25 Å, with a dipole correction. Its k-mesh is 2×2 shifted for structures and 3×3 for energies, which are extrapolated from a Gaussian smearing of 0.2 eV. Each energy had a search for lower electronic states. rev-vdW-DF2's also tested for a magnet, and the other methods have spin only where it found one. Wavenumbers are with the slab held still, so by the reduced mass the stretch of a bond to one of its atoms is too low, by up to about half where that atom is much the lighter. Reactants and products are each at their lowest found, and apart, from runs that aren't among those timed here. For a metal complex that any cycle doses, a whole silane, H2, O2, O3 and N2O, that is only among the forms in which it lands from the gas. Atoms count as bonded within 1.22 times the sum of their covalent radii plus 0.1 Å, and hollows of different stacking aren't told apart.", "search": "The learned potential PET-MAD began 36 scans and 80 guesses with the bonds half made, and refined the lowest, which it also tried at 24 other places. Another learned potential climbed from 32 copies of the lowest tops. DFT tried 2 of the lowest paths, and a lower one may exist. Moves between sites and conformers are taken to be faster than the step. One calculator jumped between all these structures, which is the likely cause of any warning on its trajectory's energy.", "known_errors": ["Against 15 barriers of small molecules on Ru, Rh, Ir and NiAl, derived from measurements (three are those of functionals that match molecular beams, one of them RPBE), the mean absolute error was 0.41 eV (46% of the mean size) in rev-vdW-DF2, 0.50 (55%) in r²SCAN+rVV10, 0.35 (39%) in optB88-vdW and 0.16 (18%) in RPBE. On average rev-vdW-DF2 put the 7 from the gas 0.56 eV (77%) too low, the 5 splittings on the surface 0.29 eV (31%) too low and the 3 recombinations 0.28 eV (22%) too high. In rev-vdW-DF2, 29 differences between them of over 0.2 eV (0.87 on average) were 58% off, and 86% had the right sign. So rev-vdW-DF2 missed our pass mark (0.2 eV and 25%, with differences under 50% off and 85% right in sign). RPBE met it. Trends between faces are barely tested. No measured case had a halogen, a precursor or a large ligand, or was on Mo or a silicide.", "In all 26 whole reactions that were checked against tabulated enthalpies (of metal halides, carbonyls and RuO₄), all four methods put the way from the gaseous precursor to the film too far uphill, by a mean 1.6 to 1.9 eV a molecule (47% to 57% of the mean size). Their spread doesn't show this error, and how it's shared among the steps is unknown.", "A random 162 steps were searched again on PET-MAD alone, about three times as hard and from another seed. In rev-vdW-DF2 its top was over 0.1 eV lower (about 14% of a typical barrier) in 24, and that much higher in 11. Only 10 of the lower ones were converged saddles that lead to the products, and those were at most 0.5 eV lower.", "As a test of the program alone, VASP made r²SCAN+rVV10 single points on the same structures for 1099 steps of smaller fragments without spin. Its barriers differed from our DFT code's by a mean 0.004 eV (0.6% of their mean size), and by at most 0.03."], "outcome": "On the lowest proposed path DFT couldn't converge this step's saddle, so the barrier is only an estimate, which may be too high or too low. The top is no stationary point: DFT relaxed it with its reacting coordinates held where PET-MAD's path was highest, and with springs on any other bond within the adsorbate that was about to part. Its distances from the slab were held too, as a first relaxation slid away from that point or was otherwise unsound. ", "reaction_energy_eV": {"rev-vdW-DF2": 0.84, "r²SCAN+rVV10": 1.07, "optB88-vdW": 0.64, "RPBE": 0.14, "range": "0.93 eV, 138% of their mean size (0.43 eV without RPBE)", "signs": "agree"}, "in_rev-vdW-DF2": {"apart": {"Al(CH3)3*": "Al to 3 Mo; C to 1 Mo (×3)", "MoOCl3*": "Mo to 4 Mo; Cl to 3 Mo; Cl to 2 Mo (×2); O to 3 Mo", "Al(CH3)3Cl*": "C to 1 Mo; Cl to 3 Mo", "MoOCl2*": "Mo to 4 Mo; Cl to 1 Mo (×2); O to 3 Mo"}, "at_the_top": {"bonds_to_the_slab_Å": {"Al1–Mo(s)": [2.69, 2.82, 3.27], "C6–Mo(s)": [2.38, 2.57], "Mo14–Mo(s)": [2.33, 2.59, 2.59, 3.25], "Cl15–Mo(s)": [2.58, 2.69, 2.82], "Cl16–Mo(s)": [2.63, 2.68, 2.7], "Cl17–Mo(s)": [2.5, 2.6, 2.61], "O18–Mo(s)": [2.03, 2.12]}, "own_bonds_Å": {"Al1–C2": 1.97, "Al1–C6": 2.24, "Al1–H7": 2.02, "Al1–C10": 2.01, "Mo14–Cl15": 2.71, "Mo14–Cl16": 2.87, "Al1–Cl17": 2.84, "Mo14–O18": 2.02}, "bader_charge_e": -2.37, "bader_charges_e": {"Al1": 2.07, "C2": -0.69, "C6": -0.67, "C10": -0.68, "Mo14": 0.65, "Cl15": -0.61, "Cl16": -0.62, "Cl17": -0.65, "O18": -1.08}, "work_function_eV": {"clean": 4.84, "with_it": 4.33}, "d_band_centre_of_the_bonded_atoms_when_clean_eV": -0.21, "largest_move_of_a_slab_atom_Å": 0.2, "wavenumbers_cm-1": "28 33 69 75 78 94 104 120 127 131 135 145 149 159 170 178 181 199 205 223 230 239 284 288 325 360 419 478 498 535 553 611 628 641 672 678 1176 1184 1241 1320 1352 1370 1392 1397 1401 2602 2789 2804 2879 2910 2915 2983 2985 3006"}}, "doubts": ["Some of these results are doubtful; see the notes after them."], "notes_on_the_results": {"doubts": ["Al(CH3)3Cl* has a pose 1.23 eV lower in rev-vdW-DF2 that counts as broken, though its Al–C distance is only 2.76 Å, so its energy depends on where a bond is taken to end."]}, "run_times": ["a search for a fragment's poses with the learned potential PET-MAD (77 atoms): 574 s on 16 vCPUs (AMD EPYC).", "a search for a step's saddles with the learned potential PET-MAD (82 atoms): 3,111 s on 16 vCPUs (Intel Xeon).", "rev-vdW-DF2 search for a saddle and its ends in our DFT code, with the learned potential PET-MAD choosing the steps (82 atoms): 11,450 s on 16 vCPUs (Intel Xeon).", "rev-vdW-DF2 relaxation of a slab in our DFT code (64 atoms): 29 s on 16 vCPUs (AMD EPYC).", "rev-vdW-DF2 single point on a slab in our DFT code, with a search for lower electronic states, 3 runs (64 to 82 atoms): 20 to 616 s each on 16 vCPUs (AMD EPYC, Intel Xeon).", "r²SCAN+rVV10 single point on a slab in our DFT code, with a search for lower electronic states, 2 runs (64 to 82 atoms): 166 to 441 s each on 16 vCPUs (AMD EPYC, Intel Xeon).", "optB88-vdW single point on a slab in our DFT code, with a search for lower electronic states, 2 runs (64 to 82 atoms): 41 to 184 s each on 16 vCPUs (AMD EPYC, Intel Xeon).", "RPBE single point on a slab in our DFT code, with a search for lower electronic states, 2 runs (64 to 82 atoms): 45 to 72 s each on 16 vCPUs (AMD EPYC).", "searches for saddles and their ends with a learned potential, and not DFT (82 atoms): 24 s on one shared H100.", "rev-vdW-DF2 relaxation of a held top in our DFT code, with the learned potential PET-MAD choosing the steps (82 atoms): 552 s on 16 vCPUs (Intel Xeon).", "rev-vdW-DF2 force constants of an adsorbate by finite differences in our DFT code, 3 runs (82 atoms): 560 to 1,951 s each on 16 vCPUs (AMD EPYC, Intel Xeon)."]}